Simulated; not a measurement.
{"formula": "CaNi3Si2", "space_group": "C2/m", "property": "optical response and colour of a metal", "method": {"name": "r²SCAN", "program": "dft", "known_error": "In our tests on 21 metals, its reflectance near 633 nm missed the measured one by 4 percentage points in the median, but by 19 to 28 in copper, TiN and AuAl₂, and in an earlier test by 38 in VN."}, "notes": ["The spectrum is that of independent particles, without local fields or spin–orbit coupling. The free electrons' damping isn't calculated, but taken as 0.1 eV. The transitions between bands are smeared by 0.1 eV, and their lifetimes, which would smooth peaks and dips, are left out.", "A reflectance is a flat surface's at normal incidence, and the colour is that of its mirror reflection in daylight. They and ε are means over polarisations. The film is free-standing and has that mean ε, and the sunlight is AM1.5G. The sphere is far smaller than the wavelength, and a value for a range is a mean over photon energy.", "The lowest plasmon is taken as the first energy at which ε₁ rises through zero with an ε₂ under 2, or under 5 if that zero is sharp. The strongest peak of energy loss can lie far higher. Over 8 eV ε₁ often grazes zero, so the plasmon can be many eV wide, and another zero could have counted. Its energy hasn't been tested against measurement."], "structure": {"cell": {"a": 14.157, "b": 3.808, "c": 7.104, "beta": 113.92}, "sites": [["Ca", "4i", 0.157, 0, 0.0741], ["Ni", "4i", 0.0304, 0, 0.3566], ["Ni", "4i", 0.3194, 0, 0.5664], ["Ni", "4i", 0.4086, 0, 0.3385], ["Si", "4i", 0.1769, 0, 0.6397], ["Si", "4i", 0.482, 0, 0.8204]], "relaxed_in": "r²SCAN", "starting_structure": "a calculated one from the Alexandria database"}, "values": {"unscreened_plasma_energy_of_free_electrons_eV": 3.62, "least_unscreened_plasma_energy_over_polarisations_eV": 2.68, "polarisation_of_plasmon_and_onset": "in the direction in which the crystal conducts best", "lowest_plasmon_eV": 16.73, "interband_onset_eV": null, "reflectance_percent": {"450 nm": 49, "550 nm": 57, "633 nm": 62, "650 nm": 63}, "permittivity_at_633_nm": {"ε1": -7.9, "ε2": 13}, "interband_ε2": {"0.5 eV": 95, "0.75 eV": 51, "1 eV": 30, "1.25 eV": 23, "1.5 eV": 22, "2 eV": 13, "3 eV": 6.9, "5 eV": 6.2}, "plasmonic_quality_−ε1/ε2_at_633_nm": 0.6, "colour_CIELAB": {"L*": 80, "a*": 1, "b*": 8, "C*": 8}, "sunlight_absorbed_by_an_opaque_piece_percent": 37, "daylight_through_a_10_nm_film_percent": 36, "width_of_hyperbolic_range_eV": 0.0, "absorption_of_a_small_sphere_in_water_um2_per_um3": {"400 to 700 nm": 27, "700 to 1350 nm": 5.3}, "mean_interband_ε2_from_800_to_2500_nm": 39}, "ground_state": {"method": "r²SCAN", "program": "dft", "energy_above_hull_meV_per_atom": 58, "magnetic_order": "none"}, "notes_on_the_results": {"notes": ["The free electrons' plasma energy is 3.62 eV (4.3 along b, 3.7 at 15° from a and 2.7 at 39° from c). The plasmon is given for light polarised in the direction in which the crystal conducts best. That polarisation's ε₁ first rises through zero at 4.01 eV, but with an ε₂ of 5.8 that is too damped to count as a plasmon. The lowest zero that is sharp, or has little loss, is the plasmon at 16.73 eV.", "For light polarised in the direction in which the crystal conducts best, the ε₂ of the transitions between bands is already over 1 at 0.3 eV, the lowest energy that is looked at, so no onset is given. A clear window, in which it stays under 1 just above the plasmon, is looked for only where the plasmon lies under 5 eV.", "At 633 nm, by axis, ε is −11 + 13i at 9° from a, −10 + 13i along b and −2.3 + 14i nearly perpendicular to the ab plane. Depending on the polarisation, the reflectance runs from 52 to 68%, a contrast of 16 points.", "The absorption of a small sphere of it in water has no strong, clear peak between 0.5 and 5 eV, but rises to 55 μm² per μm³ by 5 eV. The sphere's plasmon needs ε₁ near −3.5 and a small ε₂.", "From 2.61 eV to 4.05 eV, ε₁ is negative for one polarisation and positive for another, and that is the widest of several such stretches. But to count as hyperbolic it has to be larger in size than ε₂ in both, and no such range is 0.05 eV wide. Within that stretch it comes nearest at 3.28 eV, where ε is −1.2 + 6.3i at 4° from a and 1.2 + 8.0i nearly perpendicular to the ab plane.", "The remaining notes are on the crystal's structure and ground state.", "The crystal lies 58 meV per atom above another structure of this formula, one from our own calculations in space group Imma."]}, "run_times": {"this_property": ["r²SCAN single point with independent-particle optics (12 atoms, 384 k-points, 168 bands, k·p interpolation between the k-points): 85 s on 16 vCPUs (Intel Xeon)."]}}